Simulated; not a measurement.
{"series": "Crystals in P6_3/mmc with 4 Hf and 2+6 X in the primitive cell: Hall coefficients", "what_changes": "the element X, and at times its site or the structure's type", "about": "These values are gathered from the members' own records, and the series may have further members that aren't given here. A pair of members is compared in the methods that have both. The methods disagree on it if two put it in opposite orders, each by more than any stated margin, and it's otherwise too close to tell if one is within that margin. Signs are counted likewise. A percentage is null where the mean size is within the margin. Agreement between methods doesn't show that they're right.", "quantities": [{"quantity": "the mean weak-field Hall coefficient at 295 K, for equal mean free paths, in 1e-10 m³/C", "methods_and_checks": ["Plane-wave PAW DFT, on perfect crystals at zero pressure, some of which may really be disordered, or stable only at another pressure or temperature. The main method is r²SCAN. Every method takes the main one's 0 K lattice. The transport is semiclassical, and the scattering isn't calculated: all states are assumed to have equal paths. The mean is a third of the Hall tensor's trace, and is negative for electrons. Our Hall coefficients missed their lab check, which was fixed beforehand for equal paths. In 15 nonmagnetic compounds at room temperature, two of them silicides and none an aluminide, the main method's differed from the measured ones by a median 59%, with one sign wrong, and 5 of 14 elements' signs were wrong too. For equal times the compounds' differed by 57%, with no sign wrong. With the phonons' own scattering they differed by 39%, with no sign wrong, in the 14 that gave a value. Most of the measurements are of films or were read off figures, and three doubtful ones were left out. Other studies of three of our worst misses, which we looked for only afterwards, differ from those used by up to tenfold and lie nearer to ours, so these figures may overstate our errors up to twofold."], "members": [{"member": "HfAl2 (P6_3/mmc)", "note": "For a field along at least one axis, the Hall coefficient's sign depends on the scattering. In r²SCAN its bands' parts of the mean Hall coefficient for equal paths nearly cancel, so unequal scattering could change even its sign. In LAK the Hall tensor's terms change sharply with energy, which our row of energies may not resolve, so at 295 K it may be 10% off or more.", "r²SCAN": 7.73, "PBEsol": 4.73, "LAK": 4.75, "HSE06": 11.1, "r²SCAN with spin–orbit coupling": 12.1}, {"member": "HfRe2 (P6_3/mmc)", "note": "In HSE06 the program warned of a possible lower state, with a gap or unpaired spins, though true metals can get that warning too. None was searched for. In r²SCAN its bands' parts of the mean Hall coefficient for equal paths nearly cancel, so unequal scattering could change even its sign.", "r²SCAN": 0.764, "PBEsol": 0.816, "LAK": 0.597, "HSE06": 0.477, "r²SCAN with spin–orbit coupling": -0.058}, {"member": "HfOs2 (P6_3/mmc)", "note": "In HSE06 the program warned of a possible lower state, with a gap or unpaired spins, though true metals can get that warning too. None was searched for. In r²SCAN its bands' parts of the mean Hall coefficient for equal paths nearly cancel, so unequal scattering could change even its sign. In r²SCAN, PBEsol, LAK and r²SCAN with spin–orbit coupling the Hall tensor's terms change sharply with energy, which our row of energies may not resolve, so at 295 K it may be 10% off or more.", "r²SCAN": -1.02, "PBEsol": -0.54, "LAK": -1.2, "HSE06": -1.19, "r²SCAN with spin–orbit coupling": -3.26}], "agreement": {"margin": 0.05, "all methods": {"on_each_member's_sign": {"agree": 2, "disagree": 1}, "on_each_pair's_order": {"agree": 3, "disagree": 0}}, "PBEsol against r²SCAN": {"on_each_member's_sign": {"agree": 3, "disagree": 0}, "on_each_pair's_order": {"agree": 3, "disagree": 0}, "mean_difference": -0.823, "mean_absolute_difference_as_percent_of_the_mean_size": 37.1, "mean_absolute_difference_in_changes_between_members_as_percent_of_their_mean_size": 39.8}, "LAK against r²SCAN": {"on_each_member's_sign": {"agree": 3, "disagree": 0}, "on_each_pair's_order": {"agree": 3, "disagree": 0}, "mean_difference": -1.11, "mean_absolute_difference_as_percent_of_the_mean_size": 35.0, "mean_absolute_difference_in_changes_between_members_as_percent_of_their_mean_size": 32.1}, "HSE06 against r²SCAN": {"on_each_member's_sign": {"agree": 3, "disagree": 0}, "on_each_pair's_order": {"agree": 3, "disagree": 0}, "mean_difference": 0.971, "mean_absolute_difference_as_percent_of_the_mean_size": 40.2, "mean_absolute_difference_in_changes_between_members_as_percent_of_their_mean_size": 41.8}, "r²SCAN with spin–orbit coupling against r²SCAN": {"on_each_member's_sign": {"agree": 2, "disagree": 1}, "on_each_pair's_order": {"agree": 3, "disagree": 0}, "mean_difference": 0.436, "mean_absolute_difference_as_percent_of_the_mean_size": 78.1, "mean_absolute_difference_in_changes_between_members_as_percent_of_their_mean_size": 75.5}}}, {"quantity": "the mean weak-field Hall coefficient at 295 K, for equal relaxation times, in 1e-10 m³/C", "methods_and_checks": ["Plane-wave PAW DFT, on perfect crystals at zero pressure, some of which may really be disordered, or stable only at another pressure or temperature. The main method is r²SCAN. Every method takes the main one's 0 K lattice. The transport is semiclassical, and the scattering isn't calculated: all states are assumed to have equal times. The mean is a third of the Hall tensor's trace, and is negative for electrons. Our Hall coefficients missed their lab check, which was fixed beforehand for equal paths. In 15 nonmagnetic compounds at room temperature, two of them silicides and none an aluminide, the main method's differed from the measured ones by a median 59%, with one sign wrong, and 5 of 14 elements' signs were wrong too. For equal times the compounds' differed by 57%, with no sign wrong. With the phonons' own scattering they differed by 39%, with no sign wrong, in the 14 that gave a value. Most of the measurements are of films or were read off figures, and three doubtful ones were left out. Other studies of three of our worst misses, which we looked for only afterwards, differ from those used by up to tenfold and lie nearer to ours, so these figures may overstate our errors up to twofold."], "members": [{"member": "HfAl2 (P6_3/mmc)", "note": "For a field along at least one axis, the Hall coefficient's sign depends on the scattering. In r²SCAN its bands' parts of the mean Hall coefficient for equal paths nearly cancel, so unequal scattering could change even its sign. In LAK the Hall tensor's terms change sharply with energy, which our row of energies may not resolve, so at 295 K it may be 10% off or more.", "r²SCAN": 11.0, "PBEsol": 0.743, "LAK": 6.61, "HSE06": 22.0, "r²SCAN with spin–orbit coupling": 17.0}, {"member": "HfRe2 (P6_3/mmc)", "note": "In HSE06 the program warned of a possible lower state, with a gap or unpaired spins, though true metals can get that warning too. None was searched for. In r²SCAN its bands' parts of the mean Hall coefficient for equal paths nearly cancel, so unequal scattering could change even its sign.", "r²SCAN": 0.706, "PBEsol": 0.682, "LAK": 0.847, "HSE06": 0.924, "r²SCAN with spin–orbit coupling": 0.529}, {"member": "HfOs2 (P6_3/mmc)", "note": "In HSE06 the program warned of a possible lower state, with a gap or unpaired spins, though true metals can get that warning too. None was searched for. In r²SCAN its bands' parts of the mean Hall coefficient for equal paths nearly cancel, so unequal scattering could change even its sign. In r²SCAN, PBEsol, LAK and r²SCAN with spin–orbit coupling the Hall tensor's terms change sharply with energy, which our row of energies may not resolve, so at 295 K it may be 10% off or more.", "r²SCAN": -1.5, "PBEsol": -1.25, "LAK": -0.723, "HSE06": -0.236, "r²SCAN with spin–orbit coupling": -1.81}], "agreement": {"margin": 0.05, "all methods": {"on_each_member's_sign": {"agree": 3, "disagree": 0}, "on_each_pair's_order": {"agree": 3, "disagree": 0}}, "PBEsol against r²SCAN": {"on_each_member's_sign": {"agree": 3, "disagree": 0}, "on_each_pair's_order": {"agree": 3, "disagree": 0}, "mean_difference": -3.34, "mean_absolute_difference_as_percent_of_the_mean_size": 79.7, "mean_absolute_difference_in_changes_between_members_as_percent_of_their_mean_size": 84.1}, "LAK against r²SCAN": {"on_each_member's_sign": {"agree": 3, "disagree": 0}, "on_each_pair's_order": {"agree": 3, "disagree": 0}, "mean_difference": -1.16, "mean_absolute_difference_as_percent_of_the_mean_size": 40.2, "mean_absolute_difference_in_changes_between_members_as_percent_of_their_mean_size": 41.3}, "HSE06 against r²SCAN": {"on_each_member's_sign": {"agree": 3, "disagree": 0}, "on_each_pair's_order": {"agree": 3, "disagree": 0}, "mean_difference": 4.16, "mean_absolute_difference_as_percent_of_the_mean_size": 94.5, "mean_absolute_difference_in_changes_between_members_as_percent_of_their_mean_size": 86.3}, "r²SCAN with spin–orbit coupling against r²SCAN": {"on_each_member's_sign": {"agree": 3, "disagree": 0}, "on_each_pair's_order": {"agree": 3, "disagree": 0}, "mean_difference": 1.84, "mean_absolute_difference_as_percent_of_the_mean_size": 49.1, "mean_absolute_difference_in_changes_between_members_as_percent_of_their_mean_size": 50.5}}}, {"quantity": "the transverse magnetoresistance at 295 K, in 10 T and for a path of 10 nm, in %", "methods_and_checks": ["Plane-wave PAW DFT, on perfect crystals at zero pressure, some of which may really be disordered, or stable only at another pressure or temperature. The main method is r²SCAN. Every method takes the main one's 0 K lattice. The transport is semiclassical, and the scattering isn't calculated: all states are assumed to have equal paths. It's a mean over three axes at right angles, and has no lab check."], "members": [{"member": "HfAl2 (P6_3/mmc)", "r²SCAN": 7.1, "PBEsol": 7.1, "LAK": 7.5, "HSE06": 7.1, "r²SCAN with spin–orbit coupling": 5.5}, {"member": "HfRe2 (P6_3/mmc)", "note": "In HSE06 the program warned of a possible lower state, with a gap or unpaired spins, though true metals can get that warning too. None was searched for.", "r²SCAN": 0.93, "PBEsol": 0.97, "LAK": 1.0, "HSE06": 1.0, "r²SCAN with spin–orbit coupling": 1.1}, {"member": "HfOs2 (P6_3/mmc)", "note": "In HSE06 the program warned of a possible lower state, with a gap or unpaired spins, though true metals can get that warning too. None was searched for.", "r²SCAN": 2.6, "PBEsol": 2.6, "LAK": 2.3, "HSE06": 2.5, "r²SCAN with spin–orbit coupling": 1.7}], "agreement": {"margin": 0.01, "all methods": {"on_each_member's_sign": {"agree": 3, "disagree": 0}, "on_each_pair's_order": {"agree": 3, "disagree": 0}}, "PBEsol against r²SCAN": {"on_each_member's_sign": {"agree": 3, "disagree": 0}, "on_each_pair's_order": {"agree": 3, "disagree": 0}, "mean_difference": 0.0133, "mean_absolute_difference_as_percent_of_the_mean_size": 0.4, "mean_absolute_difference_in_changes_between_members_as_percent_of_their_mean_size": 0.6}, "LAK against r²SCAN": {"on_each_member's_sign": {"agree": 3, "disagree": 0}, "on_each_pair's_order": {"agree": 3, "disagree": 0}, "mean_difference": 0.0567, "mean_absolute_difference_as_percent_of_the_mean_size": 7.2, "mean_absolute_difference_in_changes_between_members_as_percent_of_their_mean_size": 11.3}, "HSE06 against r²SCAN": {"on_each_member's_sign": {"agree": 3, "disagree": 0}, "on_each_pair's_order": {"agree": 3, "disagree": 0}, "mean_difference": -0.01, "mean_absolute_difference_as_percent_of_the_mean_size": 1.6, "mean_absolute_difference_in_changes_between_members_as_percent_of_their_mean_size": 2.8}, "r²SCAN with spin–orbit coupling against r²SCAN": {"on_each_member's_sign": {"agree": 3, "disagree": 0}, "on_each_pair's_order": {"agree": 3, "disagree": 0}, "mean_difference": -0.777, "mean_absolute_difference_as_percent_of_the_mean_size": 25.1, "mean_absolute_difference_in_changes_between_members_as_percent_of_their_mean_size": 28.7}}}]}